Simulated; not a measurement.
{"formula": "InAsF6", "space_group": "R-3", "property": "orbital make-up of the electronic states", "method": {"name": "r²SCAN, with Löwdin's projections of the states", "program": "our DFT code", "known_error": "In our tests on 61 crystals, our DFT code and VASP agreed within 0.05 eV on a centre and 1 point on a share nine times in ten, but another choice of orbitals often changes a share by 10 to 60% of itself, and typically moves a centre by 0.1 eV, or by 0.3 for an early metal's d and 0.7 for a metal's p."}, "notes": ["Our DFT code projects the states on free atoms' orbitals, made orthogonal by Löwdin's method, and our own script averages over energy, so counts and shares are approximate.", "A shell's centre is the mean energy of the middle 80% of its filled states, over all its element's atoms, and its marks are the means around their 10% and 90% points. Its count includes its share of the bonds, so a formally empty shell has one too.", "What a shell has below the lowest energy that is counted, as in the 2s bands of N, O and F, is left out, so its count can be short.", "Energies are from the valence-band top, and states are counted down to −12 eV, or −17 for In 5s and As 4s. A shell may have gaps between its marks, so its centre is a mean and needn't be a level. Weight in a distant band can pull a mark far out, and the centre too.", "The shares of the highest filled and the lowest empty state are means over any states that are degenerate with them. Those within 0.3 eV can differ, since a flatter band nearby can outweigh that state.", "The rest of the states lies in shells that aren't named, such as most elements' outer s, or in no orbital, as between the atoms.", "These states are calculated without spin–orbit coupling, which would split In 5p.", "The remaining notes are on the crystal's structure and ground state.", "The gap of a halide in r²SCAN is typically 25 to 35% too narrow, by our tests."], "structure": {"cell": {"a": 7.447, "c": 7.561}, "sites": [["In", "3a", 0, 0, 0], ["As", "3b", 0, 0, 0.5], ["F", "18f", 0.0593, 0.2128, 0.6344]], "relaxed_in": "r²SCAN", "starting_structure": "a calculated one from the Materials Project"}, "values": {"filled_shells": {"In 5s": {"electrons_per_atom": 1.9, "centre_eV": -0.4, "lower_mark_eV": -3.6, "upper_mark_eV": 0.0}, "In 5p": {"electrons_per_atom": 0.3, "centre_eV": -4.59, "lower_mark_eV": -7.4, "upper_mark_eV": -2.9}, "As 4s": {"electrons_per_atom": 0.6, "centre_eV": -10.77, "lower_mark_eV": -10.9, "upper_mark_eV": -10.7}, "As 4p": {"electrons_per_atom": 0.9, "centre_eV": -6.99, "lower_mark_eV": -7.1, "upper_mark_eV": -6.3}, "F 2p": {"electrons_per_atom": 5.5, "centre_eV": -4.17, "lower_mark_eV": -7.1, "upper_mark_eV": -2.7}}, "shares_within_0.3_eV_of_the_valence_band_top_percent": {"In 5s": 84, "F 2p": 14, "As 4p": 1, "the rest": 1}, "shares_within_0.3_eV_of_the_conduction_band_bottom_percent": {"In 5p": 34, "As 4s": 28, "F 2p": 27, "In 5s": 1, "the rest": 10}, "shares_of_the_highest_filled_state_percent": {"In 5s": 85, "F 2p": 14, "the rest": 1}, "shares_of_the_lowest_empty_state_percent": {"In 5p": 40, "As 4s": 25, "F 2p": 24, "the rest": 11}}, "ground_state": {"method": "r²SCAN", "program": "our DFT code", "energy_above_hull_meV_per_atom": 279, "magnetic_order": "none"}, "run_times": {"this_property": ["Our DFT code, r²SCAN single point with density of states (8 atoms, 5×5×5 k-mesh, 12×12×12 k-mesh for the density of states): 8 s on 16 vCPUs (AMD EPYC)."]}}